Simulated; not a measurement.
{"formula": "Ag4SeS", "space_group": "P4mm", "property": "orbital make-up of the electronic states", "method": {"name": "r²SCAN, with Löwdin's projections of the states", "program": "our DFT code", "known_error": "In our tests on 61 crystals, our DFT code and VASP agreed within 0.05 eV on a centre and 1 point on a share nine times in ten, but another choice of orbitals often changes a share by 10 to 60% of itself, and typically moves a centre by 0.1 eV, or by 0.3 for an early metal's d and 0.7 for a metal's p."}, "notes": ["Our DFT code projects the states on free atoms' orbitals, made orthogonal by Löwdin's method, and our own script averages over energy, so counts and shares are approximate.", "A shell's centre is the mean energy of the middle 80% of its filled states, over all its element's atoms, and its marks are the means around their 10% and 90% points. Its count includes its share of the bonds, so a formally empty shell has one too.", "Energies are from the valence-band top, and states are counted down to −12 eV, or −17 for Se 4p and S 3p. A shell may have gaps between its marks, so its centre is a mean and needn't be a level. Weight in a distant band can pull a mark far out, and the centre too.", "The shares of the highest filled and the lowest empty state are means over any states that are degenerate with them. Those within 0.3 eV can differ, since a flatter band nearby can outweigh that state.", "These states are calculated without spin–orbit coupling, which would split Se 4p.", "The remaining notes are on the crystal's structure and ground state.", "r²SCAN puts Cu's and Ag's filled d levels too high, so such a compound's gap is typically 0.6 to 1.1 eV too narrow, and can close."], "caution": "Some of these results are doubtful; see the notes after them.", "structure": {"cell": {"a": 5.831, "c": 4.154}, "sites": [["Ag", "4d", 0.2517, 0.2517, 0], ["Se", "1a", 0, 0, 0.3566], ["S", "1b", 0.5, 0.5, 0.678]], "relaxed_in": "r²SCAN", "starting_structure": "a calculated one from the Open Quantum Materials Database"}, "values": {"filled_shells": {"Ag 4d": {"electrons_per_atom": 9.8, "centre_eV": -3.92, "lower_mark_eV": -5.2, "upper_mark_eV": -2.6}, "Se 4p": {"electrons_per_atom": 4.8, "centre_eV": -2.98, "lower_mark_eV": -5.6, "upper_mark_eV": -1.0}, "S 3p": {"electrons_per_atom": 4.9, "centre_eV": -3.13, "lower_mark_eV": -5.8, "upper_mark_eV": -1.1}}, "shares_within_0.3_eV_of_the_valence_band_top_percent": {"Ag 4d": 36, "Se 4p": 26, "S 3p": 22, "the rest": 16}, "shares_within_0.3_eV_of_the_conduction_band_bottom_percent": {"Se 4p": 1, "Ag 4d": 1, "S 3p": 1, "the rest": 96}, "shares_of_the_highest_filled_state_percent": {"Ag 4d": 37, "Se 4p": 25, "S 3p": 22, "the rest": 16}, "shares_of_the_lowest_empty_state_percent": {"the rest": 100}}, "ground_state": {"method": "r²SCAN", "program": "our DFT code", "energy_above_hull_meV_per_atom": 16, "magnetic_order": "none"}, "notes_on_the_results": {"notes": ["The rest of the states lies in shells that aren't named, such as most elements' outer s, or in no orbital, as between the atoms. At the conduction-band bottom it is so large that the named shells are a poor description. Most metals' empty p shells aren't projected on, so their neighbours' counts and shares take in part of that weight.", "The remaining notes are on the crystal's structure and ground state.", "The crystal's relaxation began in space group P1 with 6 atoms in the primitive cell, and ended within 0.03 Å of the higher symmetry of space group P4mm."]}, "run_times": {"this_property": ["Our DFT code, r²SCAN single point with density of states (6 atoms, 175 k-points, 1,400-point k-mesh for the density of states): 50 s on 16 vCPUs (AMD EPYC)."]}}